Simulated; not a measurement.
{"formula": "Y2CrPt4Ge3", "space_group": "P-4m2", "property": "band gap", "method": {"name": "HSE06, without phonons or spin–orbit coupling", "program": "dft", "known_error": "In our tests HSE06 closed several narrow gaps, of up to 0.3 eV, and an optical one of 0.75 eV. A zero can also be false where the real crystal has a lower symmetry."}, "notes": ["The remaining notes are on the crystal's structure and ground state.", "r²SCAN puts the magnetic metals Cr, Fe and Co too low in energy beside many of their compounds, so one that has been made can seem unstable, most of all where that element is among its competing phases.", "r²SCAN can give a metal moments that are too large, or that the real one lacks, and can choose the wrong order."], "structure": {"cell": {"a": 4.181, "c": 10.494}, "sites": [["Y", "2g", 0, 0.5, 0.2536], ["Cr", "1a", 0, 0, 0], ["Pt", "1c", 0.5, 0.5, 0.5], ["Pt", "1d", 0, 0, 0.5], ["Pt", "2g", 0, 0.5, 0.8629], ["Ge", "1b", 0.5, 0.5, 0], ["Ge", "2g", 0, 0.5, 0.635]], "relaxed_in": "r²SCAN", "starting_structure": "a calculated one from the Alexandria database"}, "values": {"band_gap_eV": 0.0}, "ground_state": {"method": "r²SCAN", "program": "dft", "energy_above_hull_meV_per_atom": 57, "band_gap_eV": 0.0, "band_gap_with_spin_orbit_eV": 0.0, "magnetic_order": "antiferromagnetic"}, "run_times": {"this_property": ["HSE06 single point with band energies (20 atoms, 75 k-points, bands at 8 k-points, spin-polarised): 2.6 min on 32 vCPUs (AMD EPYC).", "HSE06 single point (20 atoms, 75 k-points, spin-polarised): 2.8 min on 16 vCPUs (AMD EPYC).", "Together these used 2.2 vCPU-hours."]}}